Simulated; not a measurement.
{"formula": "Ti5VFe4", "space_group": "P4/mmm", "property": "magnetocrystalline anisotropy and orbital moments", "method": {"name": "r²SCAN with spin–orbit coupling, in the projected form, by second variation, summed by tetrahedra", "program": "dft", "known_error": "On 20 ferromagnetic metals in our tests, given their measured structures and orders, it had the measured easy direction for 16 and the anisotropy constant within a factor of two for 10, but another order can reverse its sign. r²SCAN has no unique form for spins that can tilt. On 60 random magnets with small cells, in the DFT code but with smearing, older PAW data and coarser k-meshes, the spin–orbit part in its multicollinear form, which we trust less, differed from the projected form's by a median of 21%, and had the other sign for 6. In the projected form, second variation came within 10% of self-consistent runs for 56 of the 58 of those that had both."}, "notes": ["In the calculated order, spins are opposed in all of the V–V pairs at 2.97 Å and in none at 4.19 Å. The real crystal's pattern can be another.", "The anisotropy is for 0 K, and includes the dipolar energy. We haven't tested the orbital moments against measurements.", "An element's sites are numbered as they come in the structure.", "The remaining notes are on the crystal's structure and ground state.", "r²SCAN puts the magnetic metals Cr, Fe and Co too low in energy beside many of their compounds, so one that has been made can seem unstable, most of all where that element is among its competing phases.", "r²SCAN can give a metal moments that are too large, or that the real one lacks, and can choose the wrong order."], "caution": "Some of these results are doubtful; see the notes after them.", "values": {"anisotropy_constant_MJ_per_m3": 0.028, "anisotropy_energy_meV_per_magnetic_atom": 0.023, "easy_axis": "c", "direction_is_clear_of_the_k_point_error": true, "orbital_moments_μB": {"spins along c": {"V": -0.019}, "spins along a": {"V": -0.019}}}, "structure": {"cell": {"a": 2.965, "c": 15.108}, "sites": [["Ti", "1a", 0, 0, 0], ["Ti", "2g", 0, 0, 0.1937], ["Ti", "2g", 0, 0, 0.3873], ["V", "1d", 0.5, 0.5, 0.5], ["Fe", "2h", 0.5, 0.5, 0.0969], ["Fe", "2h", 0.5, 0.5, 0.2909]], "relaxed_in": "r²SCAN", "starting_structure": "a calculated one from the Alexandria database"}, "ground_state": {"method": "r²SCAN", "program": "dft", "energy_above_hull_meV_per_atom": 12, "magnetic_order": "antiferromagnetic"}, "notes_on_the_results": {"notes": ["Spin–orbit coupling is added to the collinear state by second variation. In r²SCAN the spin moments within atomic spheres are V ±1.84, Fe1 ±0.03, Fe2 ±0.06 μB.", "The easy axis is c. Spins at right angles to it, along a, cost 0.0233 meV per magnetic atom more, so K = 0.0281 MJ/m³, to within about 0.0013 from the k-points and how they are summed.", "In meV per magnetic atom, the energy along a less that along c is made of +0.0019 from spin–orbit coupling in second variation with smearing, −0.0003 from removing the smearing and +0.0217 from the dipolar fields between the atoms (without a sample's shape). Half the change in each element's spin–orbit energy is Ti +0.0060, V −0.0054, Fe +0.0012. That splits what two elements cause together equally between them, and would add up to the first part if second order were exact.", "Orbital moments are means over a site's atoms, projected on orthogonalised (Löwdin) atomic orbitals, in second variation, and positive where parallel to the atom's spin.", "The elements' parts nearly cancel, so second variation may be far off a self-consistent result.", "The dipolar part is summed over the spin density of the run without spin–orbit coupling. It leaves out each atom's field on itself, taking an atom to be all the points that lie nearest to it. With touching spheres as the atoms, it would be +0.0221 meV per magnetic atom, in place of +0.0217.", "In its projected form, r²SCAN sees the spin density only along the direction that is being tested, so a tilt of the spins away from that direction has no exchange field.", "The finest k-mesh has 1,944 points. The directions' energies are summed on it by tetrahedra, which have no smearing but converge more slowly with the k-mesh. The density, the spin and orbital moments and the elements' shares have a Gaussian smearing of 0.1 eV. The PAW data and the cutoff, of 561 eV, are the defaults of the DFT code."]}, "run_times": {"this_property": ["r²SCAN single point (20 atoms, 243 k-points, spin-polarised): 62 s on 8 vCPUs (Intel Xeon).", "NumPy and SciPy, dipolar sum over the spin density: 12 s on 8 vCPUs (Intel Xeon).", "r²SCAN single point with force-theorem magnetic anisotropy, continued from the converged state (20 atoms, 243 k-points, 1,944-point k-mesh for the non-self-consistent bands, spin-polarised): 8.5 min on 8 vCPUs (Intel Xeon).", "Together these used 78 vCPU-minutes."]}}